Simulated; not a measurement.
{"material": "amorphous Si₇₁P₁₅Al₁₄ oxide", "nominal_atomic_percent": {"Al": 4.66, "O": 66.72, "P": 4.99, "Si": 23.63}, "how_its_cells_were_made": "The learned potential PET-MAD-S 1.6 cooled 6 melts of about 102 atoms (starting temperature 4300 to 4500 K) at 94 to 99 K/ps, with its pressure corrected to DFT's, to 45% of their starting temperature, and then to 300 K in a few ps. VASP, in r²SCAN+rVV10 without spin, then relaxed each glass's atoms and volume at 0 K. Springs kept the hot anions from pairing. So fast a quench leaves more disorder than a real glass has, and the composition may really crystallise or unmix.", "cells": 6, "density": {"method": "The volume that VASP's r²SCAN+rVV10 gave after the learned potential's quench.", "known_error": "It was 4% from the measured density (root mean square) in 45 oxide glasses and dense films.", "caution": "Some of these results are doubtful; see the notes after them.", "g_per_cm3": 2.33, "notes_on_the_results": {"caution": ["In cell 5, 10% of the volume lies over 2.2 Å from any atom, where another cell of this glass has 2%. Such holes can put the density, the conductivity and the dielectric constants far under a dense film's."]}}, "thermal_conductivity": {"method": "Calculated by the harmonic theory of Allen and Feldman, in r²SCAN+rVV10 without spin, by our plane-wave PAW DFT code. That relaxed each cell's atoms again at its volume, to 0.003 eV/Å, and found its force constants by perturbation theory, at 500 eV and Γ. They were interpolated to 4×4×4 wavevectors, with the long-ranged forces of the Born charges. A mode's diffusivity sums its couplings to the others by the heat flux, and we gave that sum's delta function a Gaussian's standard deviation of 1.5 meV, which is four spacings of the lower half of the modes. The modes have Bose–Einstein statistics, and the structure is frozen at every temperature. Anharmonicity, the long free paths of sound waves, any electrons' heat and a film's interfaces are left out.", "known_error": "It usually reads low, and it failed its check on films. For about 55 bulk oxide glasses at room temperature, it gave a median 0.8 of the measured value, and 0.65 to 1.1 for eight in ten. About a quarter of those were measured as diffusivities, which we multiplied by our own heat capacities. For 19 oxide and nitride films the median was 0.8 too, but that range was 0.5 to 1.6, and it predicted the changes between one laboratory's films no better than assuming none. In–Zn and In–Ga–Zn oxides read 0.45 to 0.75, and no oxide of Hf or Zr could be checked. Other temperatures are nearly unchecked, and the cold values can be much lower still, as Si₃N₄'s was at 100 K.", "numerical_tests": "In tests on three to fourteen oxide cells each, other k-points, a higher cutoff or HSE06 moved the value at 300 K by under 2%. Twice the atoms moved Al₂O₃'s by 2%, and SiO₂'s by −1 ± 8%. VASP's force constants, with our own sum, agreed within 3% in two cells.", "at_300_k_w_per_m_k": 0.92, "its_standard_error_over_the_cells": 0.04, "by_cell_at_300_k_w_per_m_k": {"1": 1.01, "2": 0.99, "3": 0.838, "4": 0.951, "5": 0.782, "6": 0.942}, "thermal_diffusivity_at_300_k_mm2_per_s": 0.535, "by_temperature_w_per_m_k": {"100 K": 0.458, "150 K": 0.636, "200 K": 0.76, "250 K": 0.851, "300 K": 0.92, "400 K": 1.01, "500 K": 1.08, "600 K": 1.11}}, "minimum_thermal_conductivity": {"method": "Cahill and Pohl's formula, for comparison, with the speeds of sound from Voigt's averages of VASP's r²SCAN+rVV10 elastic constants. For those a learned potential proposed how the ions follow a strain.", "known_error": "For about 75 oxides and nitrides, the value at 300 K was a median 1.0 times the measured one, and 0.7 to 1.6 for eight in ten. Such cells' Young's moduli average about a fifth under the measured ones, so the speeds are probably a tenth low.", "longitudinal_and_transverse_speeds_km_per_s": [5.93, 3.5], "at_300_k_w_per_m_k": 1.1, "at_high_temperature_w_per_m_k": 1.2}, "thermodynamics": {"method": "Our harmonic sums over the same r²SCAN+rVV10 modes of our DFT code, at constant volume.", "known_error": "They weren't checked against measurements. They leave out anharmonicity, expansion, the glass transition and the configurational entropy.", "heat_capacity_j_per_g_k": {"100 K": 0.262, "150 K": 0.413, "200 K": 0.54, "250 K": 0.647, "300 K": 0.737, "400 K": 0.875, "500 K": 0.969, "600 K": 1.03}, "vibrational_entropy_at_300_k_j_per_k_and_mole_of_atoms": 14.2, "zero_point_energy_mev_per_atom": 104.0}, "vibrations": {"method": "Our sums over the same harmonic r²SCAN+rVV10 modes and Allen–Feldman diffusivities of our DFT code, with the cells pooled. A participation ratio is 1 where all atoms share a mode's energy equally.", "known_error": "They weren't checked against measurements. In four cells of various glasses, VASP's wavenumbers agreed within about 5 cm⁻¹ (root mean square). So small a cell describes the lowest band poorly, and overstates a localised mode's participation ratio.", "columns": ["per cent of the modes", "their mean diffusivity in mm²/s", "per cent of the conductivity at 300 K", "their mean participation ratio at Γ", "per cent of the infrared intensity at Γ, by the Born charges of every cell"], "by_wavenumber_per_cm": {"0 to 100": [6.2, 0.951, 18.3, 0.47, 0.1], "100 to 200": [11.4, 0.801, 27.6, 0.52, 0.3], "200 to 300": [11.4, 0.615, 19.7, 0.49, 1.1], "300 to 400": [13.2, 0.456, 15.1, 0.48, 4.6], "400 to 500": [11.6, 0.319, 8.1, 0.44, 11.0], "500 to 600": [6.4, 0.289, 3.4, 0.37, 3.8], "600 to 700": [5.5, 0.37, 3.0, 0.35, 3.8], "700 to 800": [7.0, 0.265, 2.2, 0.3, 5.0], "800 to 900": [5.4, 0.153, 0.8, 0.21, 4.4], "900 to 1000": [2.1, 0.048, 0.1, 0.06, 9.1], "1000 to 1100": [8.2, 0.167, 0.7, 0.19, 35.9], "1100 to 1200": [7.7, 0.257, 0.8, 0.23, 15.7], "1200 to 1300": [3.2, 0.256, 0.2, 0.14, 4.2], "1300 to 1400": [0.6, 0.042, 0.0, 0.03, 1.0]}}, "dielectric_response": {"method": "Perturbation theory in r²SCAN+rVV10 by our DFT code, on a shifted 2×2×2 mesh, with the ions' part from the harmonic modes at Γ. One soft mode can dominate that part in a cell, so these are medians over every cell.", "known_error": "These weren't themselves checked against measurements. In 356 oxide cells both constants were a median 2% above those of a method in VASP, whose static constant erred by about 25% against measured oxides. That one was 1.6 to 1.8 times too high for five of nine films with much La or Zr, and only 0.4 to 0.6 of the four highest measured constants, those of Nb₂O₅, SrTa₂O₆, LaLuO₃ and a bismuth borate.", "electronic_dielectric_constant": 2.21, "static_dielectric_constant": 4.16, "mean_born_charges_e": {"Al": 2.74, "O": -1.6, "P": 3.48, "Si": 3.23}}, "run_times": ["r²SCAN+rVV10 relaxation, perturbation theory with a field and Allen–Feldman sums in our DFT code, 6 runs (102 to 103 atoms): 368 to 469 s each on 16 vCPUs (AMD EPYC)."]}